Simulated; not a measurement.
{"material": "amorphous Dy₂Si₂O₇ on SiGe₃", "family": "amorphous insulators on silicon, germanium and other cubic channels", "design": {"channel": "SiGe3", "host": "Dy", "guest": "Si", "share": 0.5, "nitrogen": 0}, "what": "one periodic stack of amorphous Dy₂Si₂O₇ and SiGe₃(001), with two interfaces", "formula": "Dy22Ge64O93Si46", "method": "A stack is periodic, with two abrupt interfaces on SiGe₃(001), and has no native oxide, interlayer, hydrogen or fixed charge. The insulator has just enough extra anions to take the electrons of the faces' cut bonds. The channel is an unstrained, ordered cell of eight atoms, and not a random alloy. The insulator was melted and quenched between the faces by the learned potential PET-MAD, with every mass set to 25 u, under restraints that keep the channel whole, its back bonds free of anions, the anions apart and the film unpolarised. Then r²SCAN relaxed it for up to about eight steps at one k-point, with the channel's inner planes held, and lined up the two sides by the potentials at their atoms. The insulator's edges are medians over 6 cells of the glass alone, which PET-MAD quenched and r²SCAN relaxed. They are from PBE0 with 1/ε∞ of exact exchange, in one snapshot of PET-MAD's zero-point and 300 K vibrations. The channel's edges are HSE06's at r²SCAN's lattice, with the valence edge raised as spin–orbit coupling raises r²SCAN's. The code is our DFT code, but for the channel's lattice and spin–orbit shift and the glass's ε∞, which are VASP's.", "check_against_measurements": {"summary": "This method failed its check, against internal photoemission from one group on 12 channels and photoemission from seven groups on silicon. Between channels, a change in the insulator's conduction edge over the channel's valence edge was 0.68 eV off (root mean square), where 0.5 was allowed and predicting no change gives 0.70. A change of insulator was 0.69 eV off for electrons, against 0.64, and 0.87 for holes, against 0.92. Without silica, both were about twice as far off as predicting no change. Against internal photoemission, the conduction edges of insulators other than silica lay 0.5 eV too low on silicon, on average, and 0.5 eV too high on germanium. Barriers for holes were 0.7 eV too high on average, and Al₂O₃'s and HfO₂'s on silicon 0.9 to 2.3 eV too high. Nine of the alloy channels weren't compared, SiGe among them. The channel's gap, which the barrier for electrons subtracts, is unchecked, as are the density, the permittivity and the bonds.", "properties": {}}, "known_limit": "Where our DFT code holds a lanthanide's 4f shell in the core, it uses pslibrary's PAW files with an added f projector. That projector was set by agreement with VASP, so a repeat in VASP isn't wholly independent.", "caveats": ["The potential feels no long-range field, and it sets where the ions near the interface end up, and so the interface's dipole. Melting eight pairs again in r²SCAN moved their mean barriers by up to 0.7 eV, and the standard errors leave that out.", "A stack has a gap if r²SCAN gives it over 0.3 eV at its one k-point. The others are averaged in, and the mean is unsound if they are the majority.", "The learned potential treated Dy as Y. DFT has Dy with its 4f shell in the core, so the edges leave out any 4f levels.", "By our own rule, a cell is partly crystallised if its cations' strongest Bragg peak is over half a perfect crystal's. Glassy ones have 0.15 to 0.4 of it, and some lie between.", "The hybrid's gaps of these glasses can miss those of real films by about 2 eV either way. Silica's is 9.9 eV against a measured 8.9 (Afanas'ev and Stesmans, 2000)."], "this_stack": {"electron_barrier_ev": 3.243, "hole_barrier_ev": 3.199, "r2scan_gap_at_one_k_point_ev": 1.195}, "mean_of_all_stacks": {"electron_barrier_ev": 3.109, "hole_barrier_ev": 3.332, "percent_with_a_gap": 90.0}, "partly_crystallised": false, "strongest_bragg_peak_of_the_cations": 0.161, "mean_atom_of_the_channel_faces": {"bonds_to_insulator_anions": 2.0, "bonds_to_insulator_cations": 0.0, "bonds_along_the_face": 0.0, "share_with_under_four_bonds": 0.0}, "largest_force_left_ev_angstrom": 0.11, "quench_ps": 13.8, "structure_from_learned_potential": {"lattice_angstrom": [[11.229, 0.0, 0.0], [0.0, 11.229, 0.0], [0.0, 0.0, 31.265]], "sites_fractional": [["Ge", 0.0191, 0.9844, 0.4517], ["Ge", 0.2813, 0.2876, 0.4448], ["Ge", 0.968, 0.479, 0.4546], ["Ge", 0.2753, 0.7483, 0.4542], ["Ge", 0.4914, 0.9661, 0.4562], ["Ge", 0.7705, 0.2569, 0.4441], ["Ge", 0.505, 0.4889, 0.4384], ["Ge", 0.7124, 0.7088, 0.4499], ["Ge", 0.3835, 0.1184, 0.4089], ["Ge", 0.3722, 0.6201, 0.4013], ["Ge", 0.8875, 0.1131, 0.4054], ["Ge", 0.8662, 0.6126, 0.4048], ["Si", 0.1228, 0.3884, 0.4064], ["Si", 0.1366, 0.8613, 0.4062], ["Si", 0.6354, 0.3662, 0.3985], ["Si", 0.6264, 0.8695, 0.4063], ["Si", 0.2509, 0.9969, 0.3625], ["Si", 0.2448, 0.4991, 0.3591], ["Si", 0.7511, 0.995, 0.3621], ["Si", 0.7481, 0.4977, 0.3573], ["Ge", 0.0057, 0.2514, 0.3615], ["Ge", 0.998, 0.7479, 0.3624], ["Ge", 0.499, 0.2448, 0.3597], ["Ge", 0.5013, 0.7519, 0.3595], ["Ge", 0.1264, 0.1236, 0.3143], ["Ge", 0.3736, 0.3764, 0.3143], ["Ge", 0.1264, 0.6236, 0.3143], ["Ge", 0.3736, 0.8764, 0.3143], ["Ge", 0.6264, 0.1236, 0.3143], ["Ge", 0.8736, 0.3764, 0.3143], ["Ge", 0.6264, 0.6236, 0.3143], ["Ge", 0.8736, 0.8764, 0.3143], ["Ge", 0.0014, 0.9986, 0.2684], ["Ge", 0.2486, 0.2514, 0.2684], ["Ge", 0.0014, 0.4986, 0.2684], ["Ge", 0.2486, 0.7514, 0.2684], ["Ge", 0.5014, 0.9986, 0.2684], ["Ge", 0.7486, 0.2514, 0.2684], ["Ge", 0.5014, 0.4986, 0.2684], ["Ge", 0.7486, 0.7514, 0.2684], ["Ge", 0.3736, 0.1236, 0.2235], ["Ge", 0.3736, 0.6236, 0.2235], ["Ge", 0.8736, 0.1236, 0.2235], ["Ge", 0.8736, 0.6236, 0.2235], ["Si", 0.1264, 0.3764, 0.2235], ["Si", 0.1264, 0.8764, 0.2235], ["Si", 0.6264, 0.3764, 0.2235], ["Si", 0.6264, 0.8764, 0.2235], ["Si", 0.2486, 0.9986, 0.1796], ["Si", 0.2486, 0.4986, 0.1796], ["Si", 0.7486, 0.9986, 0.1796], ["Si", 0.7486, 0.4986, 0.1796], ["Ge", 0.0014, 0.2514, 0.1796], ["Ge", 0.0014, 0.7514, 0.1796], ["Ge", 0.5014, 0.2514, 0.1796], ["Ge", 0.5014, 0.7514, 0.1796], ["Ge", 0.1264, 0.1236, 0.1347], ["Ge", 0.3736, 0.3764, 0.1347], ["Ge", 0.1264, 0.6236, 0.1347], ["Ge", 0.3736, 0.8764, 0.1347], ["Ge", 0.6264, 0.1236, 0.1347], ["Ge", 0.8736, 0.3764, 0.1347], ["Ge", 0.6264, 0.6236, 0.1347], ["Ge", 0.8736, 0.8764, 0.1347], ["Ge", 0.9945, 0.004, 0.0895], ["Ge", 0.2496, 0.2568, 0.0852], ["Ge", 0.9988, 0.4975, 0.0848], ["Ge", 0.2512, 0.7519, 0.0892], ["Ge", 0.4997, 0.0023, 0.0866], ["Ge", 0.7485, 0.2583, 0.0892], ["Ge", 0.4973, 0.5012, 0.0876], ["Ge", 0.7509, 0.7544, 0.087], ["Ge", 0.3799, 0.1332, 0.0394], ["Ge", 0.3714, 0.6272, 0.0415], ["Ge", 0.8769, 0.1389, 0.0446], ["Ge", 0.8689, 0.6251, 0.0391], ["Si", 0.1273, 0.3803, 0.0366], ["Si", 0.1295, 0.8859, 0.0492], ["Si", 0.6335, 0.3883, 0.0443], ["Si", 0.6369, 0.8894, 0.0421], ["Si", 0.2279, 0.0208, 0.0034], ["Si", 0.2284, 0.53, 0.9944], ["Si", 0.7393, 0.0403, 0.0], ["Si", 0.719, 0.5278, 0.9946], ["Ge", 0.0185, 0.2291, 0.9919], ["Ge", 0.0287, 0.7426, 0.0046], ["Ge", 0.535, 0.2496, 0.9968], ["Ge", 0.5197, 0.7475, 0.0015], ["O", 0.5569, 0.5956, 0.7678], ["Si", 0.4771, 0.6682, 0.7337], ["O", 0.3825, 0.601, 0.8833], ["O", 0.7194, 0.7754, 0.6409], ["O", 0.9619, 0.3212, 0.706], ["O", 0.86, 0.8434, 0.7592], ["O", 0.7658, 0.5647, 0.589], ["Dy", 0.9716, 0.5794, 0.5689], ["O", 0.0471, 0.6882, 0.7141], ["Dy", 0.5651, 0.3849, 0.7904], ["O", 0.9166, 0.6504, 0.8846], ["O", 0.9672, 0.954, 0.893], ["O", 0.537, 0.1789, 0.551], ["O", 0.9045, 0.0396, 0.6104], ["O", 0.5114, 0.3177, 0.9467], ["Si", 0.3574, 0.733, 0.8598], ["O", 0.0024, 0.8154, 0.954], ["O", 0.1938, 0.8474, 0.5575], ["O", 0.282, 0.0013, 0.8242], ["O", 0.3338, 0.6734, 0.7429], ["Si", 0.6492, 0.902, 0.6428], ["O", 0.2463, 0.7308, 0.8267], ["O", 0.8112, 0.8137, 0.8402], ["Dy", 0.3385, 0.8737, 0.7769], ["O", 0.2488, 0.3549, 0.5831], ["O", 0.7672, 0.183, 0.564], ["Si", 0.337, 0.1236, 0.8073], ["O", 0.7842, 0.811, 0.9229], ["O", 0.6517, 0.9819, 0.7949], ["O", 0.0871, 0.2907, 0.6405], ["O", 0.8037, 0.6422, 0.7924], ["O", 0.2206, 0.9467, 0.6397], ["O", 0.2297, 0.2305, 0.8037], ["O", 0.2915, 0.3888, 0.8702], ["O", 0.2251, 0.2561, 0.4977], ["Dy", 0.0921, 0.7709, 0.8774], ["O", 0.966, 0.2441, 0.9405], ["Si", 0.111, 0.3089, 0.5878], ["Dy", 0.9486, 0.1421, 0.6736], ["O", 0.5189, 0.2974, 0.7267], ["Dy", 0.9069, 0.1589, 0.8803], ["O", 0.9878, 0.5645, 0.4991], ["O", 0.5112, 0.8114, 0.7438], ["O", 0.2425, 0.8952, 0.717], ["Si", 0.7941, 0.0463, 0.5776], ["Dy", 0.6299, 0.5495, 0.5431], ["O", 0.1762, 0.4189, 0.7112], ["O", 0.6421, 0.1322, 0.9792], ["Si", 0.2567, 0.7192, 0.5569], ["O", 0.1037, 0.1746, 0.5656], ["Si", 0.2677, 0.5115, 0.8971], ["O", 0.7452, 0.4695, 0.9492], ["Dy", 0.1628, 0.5879, 0.7591], ["O", 0.4966, 0.6461, 0.6821], ["Si", 0.3847, 0.9072, 0.9313], ["O", 0.4024, 0.3861, 0.4688], ["Dy", 0.6261, 0.103, 0.726], ["O", 0.9421, 0.7843, 0.5537], ["O", 0.284, 0.4854, 0.9484], ["O", 0.6779, 0.2097, 0.7899], ["Si", 0.7916, 0.7209, 0.8824], ["O", 0.7093, 0.1135, 0.8692], ["O", 0.4665, 0.7906, 0.8349], ["O", 0.1316, 0.114, 0.9848], ["O", 0.0233, 0.7242, 0.8116], ["O", 0.7457, 0.4291, 0.7614], ["O", 0.4608, 0.486, 0.5692], ["Dy", 0.311, 0.2661, 0.7229], ["O", 0.8137, 0.1498, 0.7197], ["Si", 0.86, 0.8402, 0.5175], ["Dy", 0.4678, 0.0031, 0.5707], ["O", 0.7084, 0.956, 0.6856], ["O", 0.4457, 0.0226, 0.9132], ["O", 0.6747, 0.9858, 0.5989], ["Si", 0.8964, 0.8987, 0.9331], ["O", 0.4762, 0.8083, 0.9516], ["O", 0.638, 0.3686, 0.5254], ["Dy", 0.0557, 0.8988, 0.5994], ["O", 0.1521, 0.4549, 0.8107], ["O", 0.0299, 0.5126, 0.6547], ["Si", 0.724, 0.0908, 0.8169], ["O", 0.6005, 0.5946, 0.4698], ["Dy", 0.8729, 0.813, 0.6921], ["O", 0.9616, 0.4992, 0.7685], ["Dy", 0.8712, 0.2746, 0.7711], ["O", 0.8688, 0.0996, 0.8121], ["Si", 0.8904, 0.7631, 0.799], ["O", 0.3034, 0.8212, 0.8978], ["O", 0.8718, 0.3572, 0.4692], ["O", 0.6096, 0.6231, 0.982], ["Si", 0.6629, 0.2291, 0.5319], ["O", 0.5551, 0.1692, 0.6628], ["O", 0.3608, 0.8794, 0.447], ["Dy", 0.5843, 0.5009, 0.9094], ["O", 0.4394, 0.1918, 0.8333], ["Dy", 0.3526, 0.7976, 0.6607], ["O", 0.2812, 0.9353, 0.9667], ["O", 0.0116, 0.3936, 0.5702], ["O", 0.1434, 0.5769, 0.8874], ["Dy", 0.5359, 0.188, 0.8914], ["O", 0.1048, 0.0481, 0.4947], ["O", 0.0022, 0.733, 0.6345], ["O", 0.8158, 0.97, 0.5342], ["Dy", 0.6319, 0.7781, 0.8011], ["O", 0.9244, 0.8693, 0.4717], ["O", 0.8081, 0.613, 0.7084], ["Si", 0.1858, 0.1335, 0.5249], ["O", 0.3839, 0.0961, 0.7581], ["O", 0.3632, 0.4052, 0.7834], ["O", 0.925, 0.3214, 0.8424], ["Dy", 0.4026, 0.3207, 0.54], ["Dy", 0.6858, 0.5796, 0.654], ["O", 0.0213, 0.9531, 0.6807], ["O", 0.6904, 0.1763, 0.4837], ["O", 0.5235, 0.9463, 0.5097], ["Dy", 0.325, 0.514, 0.6176], ["Si", 0.0799, 0.6482, 0.6661], ["O", 0.6174, 0.4056, 0.6554], ["O", 0.1639, 0.1247, 0.6996], ["O", 0.1344, 0.6367, 0.984], ["O", 0.6705, 0.6513, 0.8729], ["O", 0.835, 0.9988, 0.9632], ["Si", 0.2643, 0.3677, 0.8185], ["O", 0.2225, 0.6465, 0.6602], ["O", 0.2992, 0.6938, 0.5064], ["O", 0.1761, 0.6068, 0.573], ["O", 0.5051, 0.9012, 0.637], ["Si", 0.5265, 0.3078, 0.673], ["Si", 0.1662, 0.9847, 0.687], ["O", 0.5844, 0.3771, 0.8611], ["O", 0.7505, 0.746, 0.5046], ["O", 0.3127, 0.0935, 0.5434], ["Si", 0.0641, 0.3889, 0.6802], ["Dy", 0.9837, 0.4978, 0.8432], ["O", 0.3875, 0.3492, 0.6621], ["Si", 0.8294, 0.5435, 0.7535], ["O", 0.3679, 0.72, 0.5919]]}, "structure_after_r2scan": {"lattice_angstrom": [[11.229, 0.0, 0.0], [0.0, 11.229, 0.0], [0.0, 0.0, 31.265]], "sites_fractional": [["Ge", 0.0186, 0.9844, 0.451], ["Ge", 0.2822, 0.2883, 0.4447], ["Ge", 0.9673, 0.4786, 0.4545], ["Ge", 0.2751, 0.7507, 0.4542], ["Ge", 0.4899, 0.9662, 0.4563], ["Ge", 0.7709, 0.2575, 0.4437], ["Ge", 0.506, 0.4887, 0.4375], ["Ge", 0.7107, 0.7085, 0.449], ["Ge", 0.3842, 0.1198, 0.4095], ["Ge", 0.3717, 0.6209, 0.4018], ["Ge", 0.8872, 0.1131, 0.4057], ["Ge", 0.8662, 0.6124, 0.4049], ["Si", 0.1244, 0.3885, 0.4069], ["Si", 0.1366, 0.8624, 0.4062], ["Si", 0.6368, 0.3665, 0.3984], ["Si", 0.6247, 0.8699, 0.4066], ["Si", 0.2518, 0.9974, 0.3622], ["Si", 0.2452, 0.4997, 0.3588], ["Si", 0.7512, 0.9948, 0.3617], ["Si", 0.7487, 0.4986, 0.3568], ["Ge", 0.006, 0.2516, 0.3613], ["Ge", 0.9982, 0.7485, 0.362], ["Ge", 0.4994, 0.2456, 0.3594], ["Ge", 0.5011, 0.7519, 0.3594], ["Ge", 0.1264, 0.1236, 0.3143], ["Ge", 0.3736, 0.3764, 0.3143], ["Ge", 0.1264, 0.6236, 0.3143], ["Ge", 0.3736, 0.8764, 0.3143], ["Ge", 0.6264, 0.1236, 0.3143], ["Ge", 0.8736, 0.3764, 0.3143], ["Ge", 0.6264, 0.6236, 0.3143], ["Ge", 0.8736, 0.8764, 0.3143], ["Ge", 0.0014, 0.9986, 0.2684], ["Ge", 0.2486, 0.2514, 0.2684], ["Ge", 0.0014, 0.4986, 0.2684], ["Ge", 0.2486, 0.7514, 0.2684], ["Ge", 0.5014, 0.9986, 0.2684], ["Ge", 0.7486, 0.2514, 0.2684], ["Ge", 0.5014, 0.4986, 0.2684], ["Ge", 0.7486, 0.7514, 0.2684], ["Ge", 0.3736, 0.1236, 0.2235], ["Ge", 0.3736, 0.6236, 0.2235], ["Ge", 0.8736, 0.1236, 0.2235], ["Ge", 0.8736, 0.6236, 0.2235], ["Si", 0.1264, 0.3764, 0.2235], ["Si", 0.1264, 0.8764, 0.2235], ["Si", 0.6264, 0.3764, 0.2235], ["Si", 0.6264, 0.8764, 0.2235], ["Si", 0.2486, 0.9986, 0.1796], ["Si", 0.2486, 0.4986, 0.1796], ["Si", 0.7486, 0.9986, 0.1796], ["Si", 0.7486, 0.4986, 0.1796], ["Ge", 0.0014, 0.2514, 0.1796], ["Ge", 0.0014, 0.7514, 0.1796], ["Ge", 0.5014, 0.2514, 0.1796], ["Ge", 0.5014, 0.7514, 0.1796], ["Ge", 0.1264, 0.1236, 0.1347], ["Ge", 0.3736, 0.3764, 0.1347], ["Ge", 0.1264, 0.6236, 0.1347], ["Ge", 0.3736, 0.8764, 0.1347], ["Ge", 0.6264, 0.1236, 0.1347], ["Ge", 0.8736, 0.3764, 0.1347], ["Ge", 0.6264, 0.6236, 0.1347], ["Ge", 0.8736, 0.8764, 0.1347], ["Ge", 0.9955, 0.0023, 0.09], ["Ge", 0.2501, 0.2552, 0.0854], ["Ge", 0.9989, 0.4968, 0.085], ["Ge", 0.251, 0.7504, 0.0896], ["Ge", 0.5, 0.0016, 0.0871], ["Ge", 0.7495, 0.2566, 0.0895], ["Ge", 0.4974, 0.5001, 0.0879], ["Ge", 0.7517, 0.7524, 0.0873], ["Ge", 0.379, 0.1299, 0.0394], ["Ge", 0.3701, 0.625, 0.0414], ["Ge", 0.8766, 0.1346, 0.0447], ["Ge", 0.8676, 0.6224, 0.0385], ["Si", 0.1261, 0.3774, 0.0365], ["Si", 0.1285, 0.8828, 0.0491], ["Si", 0.6321, 0.3851, 0.0445], ["Si", 0.635, 0.8856, 0.0426], ["Si", 0.2265, 0.0177, 0.0039], ["Si", 0.2258, 0.5289, 0.995], ["Si", 0.7378, 0.0352, 0.0012], ["Si", 0.7158, 0.524, 0.9949], ["Ge", 0.0168, 0.2251, 0.9919], ["Ge", 0.0263, 0.741, 0.0048], ["Ge", 0.5342, 0.2459, 0.9974], ["Ge", 0.518, 0.7445, 0.0024], ["O", 0.5502, 0.591, 0.7664], ["Si", 0.468, 0.663, 0.7328], ["O", 0.3764, 0.5981, 0.8825], ["O", 0.7121, 0.7718, 0.6403], ["O", 0.9587, 0.3174, 0.7058], ["O", 0.8512, 0.838, 0.7583], ["O", 0.7611, 0.5627, 0.5889], ["Dy", 0.9661, 0.5785, 0.5687], ["O", 0.0387, 0.686, 0.7133], ["Dy", 0.5597, 0.3795, 0.7899], ["O", 0.9109, 0.6459, 0.8836], ["O", 0.9599, 0.9479, 0.8924], ["O", 0.5332, 0.1828, 0.5504], ["O", 0.9021, 0.0408, 0.609], ["O", 0.5094, 0.3106, 0.9468], ["Si", 0.3515, 0.7306, 0.8594], ["O", 0.9974, 0.8103, 0.9537], ["O", 0.1852, 0.8442, 0.5561], ["O", 0.2708, 0.995, 0.8246], ["O", 0.3259, 0.6676, 0.7438], ["Si", 0.6454, 0.9001, 0.6415], ["O", 0.2387, 0.7298, 0.8271], ["O", 0.8031, 0.8077, 0.8395], ["Dy", 0.3302, 0.87, 0.7764], ["O", 0.2463, 0.3566, 0.5833], ["O", 0.7624, 0.1837, 0.5633], ["Si", 0.3261, 0.1179, 0.8083], ["O", 0.7785, 0.8049, 0.9225], ["O", 0.6457, 0.9768, 0.794], ["O", 0.0839, 0.2893, 0.6401], ["O", 0.7948, 0.6375, 0.7915], ["O", 0.2144, 0.9438, 0.639], ["O", 0.22, 0.2258, 0.8058], ["O", 0.2853, 0.386, 0.8706], ["O", 0.2262, 0.2582, 0.4978], ["Dy", 0.0851, 0.7665, 0.8763], ["O", 0.9623, 0.2346, 0.9404], ["Si", 0.1086, 0.3092, 0.5875], ["Dy", 0.945, 0.139, 0.6731], ["O", 0.5132, 0.2896, 0.7263], ["Dy", 0.9019, 0.1534, 0.8794], ["O", 0.9793, 0.5655, 0.4992], ["O", 0.5019, 0.8067, 0.7423], ["O", 0.2362, 0.8912, 0.7162], ["Si", 0.7915, 0.047, 0.5762], ["Dy", 0.6264, 0.5523, 0.5427], ["O", 0.1715, 0.4173, 0.7112], ["O", 0.6411, 0.1282, 0.9811], ["Si", 0.2504, 0.7173, 0.5564], ["O", 0.1029, 0.176, 0.5649], ["Si", 0.2624, 0.5096, 0.8971], ["O", 0.7394, 0.4649, 0.9493], ["Dy", 0.1533, 0.5852, 0.7585], ["O", 0.4857, 0.6401, 0.681], ["Si", 0.3816, 0.9011, 0.9319], ["O", 0.4038, 0.3867, 0.4684], ["Dy", 0.6226, 0.0997, 0.7248], ["O", 0.9358, 0.7838, 0.5535], ["O", 0.2808, 0.4851, 0.9486], ["O", 0.6727, 0.2047, 0.7891], ["Si", 0.7852, 0.7153, 0.8817], ["O", 0.7047, 0.1094, 0.8683], ["O", 0.4604, 0.7863, 0.8339], ["O", 0.1302, 0.1106, 0.9855], ["O", 0.0155, 0.7188, 0.8106], ["O", 0.7393, 0.4233, 0.7606], ["O", 0.4594, 0.4884, 0.5703], ["Dy", 0.3054, 0.262, 0.7232], ["O", 0.8085, 0.1477, 0.7187], ["Si", 0.8573, 0.8406, 0.5165], ["Dy", 0.4667, 0.0071, 0.5705], ["O", 0.7048, 0.9538, 0.6844], ["O", 0.4446, 0.0164, 0.9142], ["O", 0.6737, 0.9842, 0.598], ["Si", 0.8904, 0.8926, 0.9329], ["O", 0.4725, 0.8018, 0.9522], ["O", 0.6348, 0.3717, 0.5248], ["Dy", 0.0492, 0.8962, 0.5989], ["O", 0.1472, 0.4523, 0.8105], ["O", 0.0251, 0.51, 0.6546], ["Si", 0.7187, 0.0853, 0.816], ["O", 0.5995, 0.5947, 0.4692], ["Dy", 0.8662, 0.8084, 0.6913], ["O", 0.9541, 0.4953, 0.7684], ["Dy", 0.8658, 0.2703, 0.7706], ["O", 0.8631, 0.0947, 0.811], ["Si", 0.8821, 0.7578, 0.7982], ["O", 0.3002, 0.8172, 0.8982], ["O", 0.8713, 0.3568, 0.4691], ["O", 0.6073, 0.6197, 0.9833], ["Si", 0.6592, 0.2318, 0.531], ["O", 0.5459, 0.1636, 0.6617], ["O", 0.3539, 0.8864, 0.4504], ["Dy", 0.5797, 0.4941, 0.9093], ["O", 0.4306, 0.183, 0.8343], ["Dy", 0.3482, 0.7974, 0.6596], ["O", 0.2792, 0.9317, 0.9673], ["O", 0.0084, 0.3931, 0.57], ["O", 0.1373, 0.5737, 0.8876], ["Dy", 0.5314, 0.1816, 0.891], ["O", 0.1034, 0.0512, 0.4935], ["O", 0.997, 0.7297, 0.6335], ["O", 0.8144, 0.9717, 0.5328], ["Dy", 0.6243, 0.774, 0.7992], ["O", 0.9246, 0.8688, 0.4714], ["O", 0.8008, 0.608, 0.7076], ["Si", 0.1848, 0.1345, 0.5243], ["O", 0.3717, 0.0922, 0.7589], ["O", 0.3576, 0.395, 0.7835], ["O", 0.9192, 0.3161, 0.842], ["Dy", 0.4003, 0.3249, 0.5397], ["Dy", 0.6782, 0.5751, 0.6533], ["O", 0.0153, 0.9491, 0.6798], ["O", 0.687, 0.1792, 0.4831], ["O", 0.5254, 0.9499, 0.5098], ["Dy", 0.3221, 0.5133, 0.6187], ["Si", 0.0746, 0.646, 0.6655], ["O", 0.6125, 0.3993, 0.6558], ["O", 0.157, 0.1208, 0.6991], ["O", 0.1315, 0.6345, 0.9845], ["O", 0.6648, 0.6436, 0.8732], ["O", 0.8299, 0.9916, 0.9636], ["Si", 0.2578, 0.3632, 0.8189], ["O", 0.217, 0.6458, 0.6602], ["O", 0.2961, 0.6907, 0.5061], ["O", 0.1709, 0.6046, 0.573], ["O", 0.5016, 0.9, 0.6354], ["Si", 0.5196, 0.3024, 0.6725], ["Si", 0.1599, 0.981, 0.6863], ["O", 0.5799, 0.3706, 0.8607], ["O", 0.7475, 0.7475, 0.5036], ["O", 0.3103, 0.0919, 0.5431], ["Si", 0.0601, 0.3861, 0.6799], ["Dy", 0.9784, 0.493, 0.8427], ["O", 0.3813, 0.346, 0.6625], ["Si", 0.8218, 0.5386, 0.7529], ["O", 0.36, 0.7197, 0.592]]}, "definitions": "The barrier for holes is the channel's valence edge less the insulator's, and that for electrons is the insulator's conduction edge less the channel's. By our own rule, the glass's valence edge passes over one filled level for every 20 anions, which in oxides usually puts it 0.2 to 0.7 eV under the highest, and with nitrogen can put it further. Its conduction edge passes over up to as many empty levels that are spread over fewer than ten atoms.", "run_times": ["r²SCAN and HSE06 on the channel's crystal in our DFT code (8 atoms): 227 s on 16 vCPUs (AMD EPYC).", "melt, quench and vibrations of the glass with PET-MAD, 6 runs (110 atoms): 1,764 to 3,794 s each on 4 vCPUs (AMD EPYC).", "r²SCAN relaxation of the glass in our DFT code, 6 runs (110 atoms): 126 to 556 s each on 16 vCPUs (AMD EPYC, Intel Xeon).", "levels of the glass in our DFT code, once with HSE06 and twice with dielectric-dependent PBE0, 6 runs (110 atoms): 210 to 660 s each on 16 vCPUs (AMD EPYC, Intel Xeon).", "melt and quench of the insulator on the channel with PET-MAD, 10 runs (225 atoms): 1,137 to 1,587 s each on 16 vCPUs (AMD EPYC).", "r²SCAN relaxation of the stack in our DFT code, 10 runs (225 atoms): 158 to 414 s each on 16 vCPUs (AMD EPYC, Intel Xeon)."]}